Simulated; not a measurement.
{"formula": "BaCaPdAu", "space_group": "R3m", "property": "relaxed structure and formation energy", "method": {"name": "r²SCAN", "program": "dft", "known_error": "On alloys and other crystals with few anions or none in our tests, it missed measured formation enthalpies by 0.05 eV per atom and volumes by 1.5% on average. Its competing phases and elements may have used any of our builds. Put on one zero, their energies agreed within 0.13 meV per atom in nine of ten, but about one magnetic run in fifty ended in another state."}, "notes": ["A learned potential took the relaxation's first steps, and DFT finished it. No distortion of lower symmetry was looked for, except any that an order of spins or orbitals brings, so the crystal may be unstable against one.", "The values with spin–orbit coupling rest on a further run, with no atom moved. All the others leave it out.", "The hull is built from a list of measured and predicted phases of these elements, in the same method. Most of those were relaxed by a learned potential and then loosely by DFT, which in a few left the potential's cell as it was.", "In our tests the cohesive energies of 22 transition metals missed by 0.4 eV per atom on average, and a compound carries its elements' errors in proportion.", "The states at the Fermi level are averaged over about 0.1 eV.", "The formation energy is relative to bcc Ba, fcc Ca, fcc Pd (ferromagnetic in r²SCAN, unlike the real metal; the moments lower that metal by about 10 meV per Pd atom) and fcc Au.", "Our list of phases has no other structure of this formula, so none was compared."], "structure": {"cell": {"a": 4.948, "c": 16.392}, "sites": [["Ba", "3a", 0, 0, 0], ["Ca", "3a", 0, 0, 0.4963], ["Pd", "3a", 0, 0, 0.7934], ["Au", "3a", 0, 0, 0.2109]], "relaxed_in": "r²SCAN", "before_relaxation": {"source": "a calculated one from the Alexandria database", "space_group": "R3m", "cell": {"a": 4.991, "c": 16.461}, "sites": [["Ba", "3a", 0, 0, 0], ["Ca", "3a", 0, 0, 0.4961], ["Pd", "3a", 0, 0, 0.7917], ["Au", "3a", 0, 0, 0.2117]]}}, "values": {"formation_energy_eV_per_atom": -0.665, "energy_above_hull_meV_per_atom": 74, "cohesive_energy_eV_per_atom": 3.58, "band_gap_eV": 0.0, "states_at_fermi_level_per_eV_per_atom": 0.44, "unenhanced_sommerfeld_coefficient_mJ_per_K2_per_mol_of_atoms": 1.03, "density_g_per_cm3": 6.89, "volume_Å3_per_atom": 28.97, "magnetic_order": "none", "formation_energy_with_spin_orbit_eV_per_atom": -0.658, "band_gap_with_spin_orbit_eV": 0.0, "states_at_fermi_level_with_spin_orbit_per_eV_per_atom": 0.47, "dimensions_of_bonding": 3, "is_polar": true, "nearest_neighbours_Å": {"Ca–Pd": 2.92, "Ca–Au": 2.96, "Ba–Pd": 3.39}, "neighbours": {"Ba": "4 Pd (1 at 3.39 and 3 at 3.53 Å), 4 Au (1 at 3.46 and 3 at 3.49 Å) and 6 Ca (3 at 3.91 and 3 at 4.00 Å)", "Ca": "3 Pd at 2.92 Å, 3 Au at 2.96 Å and 6 Ba (3 at 3.91 and 3 at 4.00 Å) [distorted icosahedron]", "Pd": "3 Ca at 2.92 Å, 3 Au at 3.17 Å and 4 Ba (1 at 3.39 and 3 at 3.53 Å)", "Au": "3 Ca at 2.96 Å, 3 Pd at 3.17 Å and 4 Ba (1 at 3.46 and 3 at 3.49 Å)"}, "lowest_mixture_of_other_formulas": [{"formula": "Ba2PdAu", "space_group": "P2_1/m", "share_of_atoms": 0.5, "formation_energy_eV_per_atom": -0.693, "structure_is_from": "OQMD"}, {"formula": "Ca2PdAu", "space_group": "P2_1/m", "share_of_atoms": 0.5, "formation_energy_eV_per_atom": -0.785, "structure_is_from": "Alexandria"}], "energy_above_that_mixture_meV_per_atom": 74}, "notes_on_the_results": {"notes": ["No lower state came from starting with parallel spins."]}, "run_times": {"relaxation_and_ground_state": ["The learned potential PET-MAD, first guess at the structure, which DFT may not use (4 atoms): 12 s on 4 vCPUs (Intel Xeon).", "r²SCAN single point, 4 runs (4 atoms): from 5 s (320 k-points, light settings) to 12 s (320 k-points, spin-polarised, light settings) on 4 vCPUs (AMD EPYC), summing to 32 s.", "r²SCAN relaxation (4 atoms, 432 k-points, 5 steps): 16 s on 4 vCPUs (AMD EPYC).", "r²SCAN relaxation (4 atoms, 1,936 k-points, 4 steps): 22 s on 16 vCPUs (AMD EPYC).", "r²SCAN single point with band energies (4 atoms, 432 k-points, bands at 196 k-points): 17 s on 4 vCPUs (AMD EPYC).", "r²SCAN single point with density of states (4 atoms, 1,600 k-points): 31 s on 4 vCPUs (AMD EPYC).", "r²SCAN+SOC single point with density of states (4 atoms, 1,600 k-points): 29 s on 16 vCPUs (AMD EPYC).", "Together these used 21 vCPU-minutes."]}}